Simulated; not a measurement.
{"material": "amorphous Hf₁O₁.₇₁N₀.₁₉ on 4H-SiC", "family": "amorphous insulators on GaN and silicon carbide", "design": {"channel": "4H-SiC", "host": "Hf", "guest": null, "share": 0.2, "nitrogen": 0.1}, "what": "one periodic stack of amorphous Hf₁O₁.₇₁N₀.₁₉ and 4H-SiC(0001), with two interfaces", "formula": "Hf33C120H24N8O66Si120", "method": "Quenched from the melt with the learned potential PET-MAD, and partly relaxed in r²SCAN with the channel's inner planes held. The barriers use this stack's line-up, HSE06 edges for the channel, and dielectric-dependent PBE0 edges for the vibrating glass. The channel is two mirrored halves, whose backs are capped with hydrogen and face each other across a gap.", "check_against_measurements": {"summary": "Barriers for holes were compared with 18 photoemission values from three groups, mostly of simple oxides on GaN. A change of insulator within one group's values was 0.63 eV off, against 1.03 eV for predicting no change, but among the metal oxides alone it was hardly better than predicting no change. Barriers for electrons failed the same check (1.6 eV off, no better than no change), and oxynitrides, the interface's own dipole and the other properties are unchecked.", "properties": {"barrier for holes": {"bar": "missed, with an error in a change of 0.63 eV, where 0.5 was allowed and predicting no change gives 1.03", "least_change_taken_as_resolved": "0.65 eV"}}, "failed": {"barrier for electrons": "an error in a change of 1.63 eV, against a bar of 0.50 and 1.60 for predicting no change"}}, "known_limit": "Against 12 measured cases on GaN and SiC, ten of this method's conduction edges were within about 0.8 eV, as often high as low. MgO's was about 3 eV too low, and that of an oxide of Al and Ti 1.5 eV too high. So a change in the barrier for electrons between insulators was no better than predicting none.", "caveats": ["By our own rule, a cell is partly crystallised if its cations' strongest Bragg peak is over half a perfect crystal's. Glassy ones have 0.15 to 0.4 of it, and some lie between.", "The hybrid's gaps of these glasses can miss those of real films by about 2 eV either way. Silica's is 9.9 eV against a measured 8.9 (Afanas'ev and Stesmans, 2000), and MgO's barriers on GaN are 2.3 eV for holes and 0.1 for electrons, against a measured 1.2 and 2.8 (Supardan and colleagues, 2019)."], "against_photoemission": "This very pair wasn't compared. In the check's HfO₂ on 4H-SiC, the insulator's conduction edge over the channel's valence edge is 0.23 eV above one group's measured value, and the barrier for holes is 0.57 eV above one group's measured value. Nitrogen moves the valence edge, and this design may miss by another amount.", "quench_ps": 13.8, "partly_crystallised": false, "strongest_bragg_peak_of_the_cations": 0.391, "barriers_ev": {"electrons": 0.586, "holes": 1.574}, "r2scan_gap_at_one_k_point_ev": 2.995, "largest_force_left_ev_angstrom": 0.061, "structure_from_learned_potential": {"lattice_angstrom": [[9.228, 5.328, 0.0], [-9.228, 5.328, 0.0], [0.0, 0.0, 43.654]], "sites_fractional": [["Si", 0.003, 0.5004, 0.6277], ["Si", 0.1683, 0.833, 0.6284], ["Si", 0.9999, 0.0021, 0.6273], ["Si", 0.1705, 0.3356, 0.6271], ["Si", 0.335, 0.6683, 0.6271], ["Si", 0.3313, 0.1654, 0.6281], ["Si", 0.5035, 0.5012, 0.6299], ["Si", 0.6645, 0.8297, 0.6272], ["Si", 0.5033, 0.0029, 0.6279], ["Si", 0.6739, 0.337, 0.628], ["Si", 0.8356, 0.6667, 0.629], ["Si", 0.8335, 0.1634, 0.6267], ["C", 0.1674, 0.6672, 0.6131], ["C", 0.335, 0.0005, 0.6138], ["C", 0.167, 0.1666, 0.6129], ["C", 0.3384, 0.5022, 0.6134], ["C", 0.5014, 0.8357, 0.6135], ["C", 0.5019, 0.3332, 0.6153], ["C", 0.6685, 0.6652, 0.614], ["C", 0.8325, 0.9974, 0.6129], ["C", 0.669, 0.168, 0.6133], ["C", 0.8373, 0.5027, 0.6133], ["C", 0.0014, 0.8348, 0.6146], ["C", 0.0003, 0.3324, 0.6136], ["Si", 0.1665, 0.6667, 0.5701], ["Si", 0.3336, 1.0, 0.5703], ["Si", 0.1667, 0.1665, 0.5699], ["Si", 0.3347, 0.5005, 0.5703], ["Si", 0.5001, 0.8338, 0.5701], ["Si", 0.5002, 0.3335, 0.5709], ["Si", 0.6667, 0.6659, 0.5705], ["Si", 0.8332, 0.9995, 0.5698], ["Si", 0.6669, 0.167, 0.57], ["Si", 0.8341, 0.5006, 0.5702], ["Si", 0.0001, 0.8334, 0.5706], ["Si", 0.9998, 0.3333, 0.5701], ["C", 0.1667, 0.5, 0.5558], ["C", 0.3333, 0.8333, 0.5558], ["C", 0.1667, 1.0, 0.5558], ["C", 0.3333, 0.3333, 0.5558], ["C", 0.5, 0.6667, 0.5558], ["C", 0.5, 0.1667, 0.5558], ["C", 0.6667, 0.5, 0.5558], ["C", 0.8333, 0.8333, 0.5558], ["C", 0.6667, 1.0, 0.5558], ["C", 0.8333, 0.3333, 0.5558], ["C", 0.0, 0.6667, 0.5558], ["C", 0.0, 0.1667, 0.5558], ["Si", 0.1667, 0.5, 0.5124], ["Si", 0.3333, 0.8333, 0.5124], ["Si", 0.1667, 1.0, 0.5124], ["Si", 0.3333, 0.3333, 0.5124], ["Si", 0.5, 0.6667, 0.5124], ["Si", 0.5, 0.1667, 0.5124], ["Si", 0.6667, 0.5, 0.5124], ["Si", 0.8333, 0.8333, 0.5124], ["Si", 0.6667, 1.0, 0.5124], ["Si", 0.8333, 0.3333, 0.5124], ["Si", 0.0, 0.6667, 0.5124], ["Si", 0.0, 0.1667, 0.5124], ["C", 0.1667, 0.6667, 0.498], ["C", 0.3333, 0.0, 0.498], ["C", 0.1667, 0.1667, 0.498], ["C", 0.3333, 0.5, 0.498], ["C", 0.5, 0.8333, 0.498], ["C", 0.5, 0.3333, 0.498], ["C", 0.6667, 0.6667, 0.498], ["C", 0.8333, 0.0, 0.498], ["C", 0.6667, 0.1667, 0.498], ["C", 0.8333, 0.5, 0.498], ["C", 0.0, 0.8333, 0.498], ["C", 0.0, 0.3333, 0.498], ["Si", 0.1667, 0.6667, 0.4547], ["Si", 0.3333, 0.0, 0.4547], ["Si", 0.1667, 0.1667, 0.4547], ["Si", 0.3333, 0.5, 0.4547], ["Si", 0.5, 0.8333, 0.4547], ["Si", 0.5, 0.3333, 0.4547], ["Si", 0.6667, 0.6667, 0.4547], ["Si", 0.8333, 0.0, 0.4547], ["Si", 0.6667, 0.1667, 0.4547], ["Si", 0.8333, 0.5, 0.4547], ["Si", 0.0, 0.8333, 0.4547], ["Si", 0.0, 0.3333, 0.4547], ["C", 1.0, 0.5, 0.4404], ["C", 0.1667, 0.8333, 0.4404], ["C", 0.0, 0.0, 0.4404], ["C", 0.1667, 0.3333, 0.4404], ["C", 0.3333, 0.6667, 0.4404], ["C", 0.3333, 0.1667, 0.4404], ["C", 0.5, 0.5, 0.4404], ["C", 0.6667, 0.8333, 0.4404], ["C", 0.5, 1.0, 0.4404], ["C", 0.6667, 0.3333, 0.4404], ["C", 0.8333, 0.6667, 0.4404], ["C", 0.8333, 0.1667, 0.4404], ["Si", 1.0, 0.5, 0.397], ["Si", 0.1667, 0.8333, 0.397], ["Si", 0.0, 0.0, 0.397], ["Si", 0.1667, 0.3333, 0.397], ["Si", 0.3333, 0.6667, 0.397], ["Si", 0.3333, 0.1667, 0.397], ["Si", 0.5, 0.5, 0.397], ["Si", 0.6667, 0.8333, 0.397], ["Si", 0.5, 1.0, 0.397], ["Si", 0.6667, 0.3333, 0.397], ["Si", 0.8333, 0.6667, 0.397], ["Si", 0.8333, 0.1667, 0.397], ["C", 0.1667, 0.6667, 0.3826], ["C", 0.3333, 0.0, 0.3826], ["C", 0.1667, 0.1667, 0.3826], ["C", 0.3333, 0.5, 0.3826], ["C", 0.5, 0.8333, 0.3826], ["C", 0.5, 0.3333, 0.3826], ["C", 0.6667, 0.6667, 0.3826], ["C", 0.8333, 0.0, 0.3826], ["C", 0.6667, 0.1667, 0.3826], ["C", 0.8333, 0.5, 0.3826], ["C", 0.0, 0.8333, 0.3826], ["C", 0.0, 0.3333, 0.3826], ["H", 0.1667, 0.6667, 0.3581], ["H", 0.3333, 0.0, 0.3581], ["H", 0.1667, 0.1667, 0.3581], ["H", 0.3333, 0.5, 0.3581], ["H", 0.5, 0.8333, 0.3581], ["H", 0.5, 0.3333, 0.3581], ["H", 0.6667, 0.6667, 0.3581], ["H", 0.8333, 0.0, 0.3581], ["H", 0.6667, 0.1667, 0.3581], ["H", 0.8333, 0.5, 0.3581], ["H", 0.0, 0.8333, 0.3581], ["H", 0.0, 0.3333, 0.3581], ["Si", 1.0, 0.5015, 0.9993], ["Si", 0.164, 0.8333, 0.9995], ["Si", 0.0012, 0.0029, 0.999], ["Si", 0.1643, 0.3348, 0.0005], ["Si", 0.3344, 0.6675, 0.9992], ["Si", 0.3325, 0.1649, 0.0002], ["Si", 0.4985, 0.4975, 0.0009], ["Si", 0.6646, 0.8316, 0.9999], ["Si", 0.4982, 0.9977, 0.9989], ["Si", 0.665, 0.3317, 0.0], ["Si", 0.8332, 0.6705, 0.0043], ["Si", 0.832, 0.1689, 0.9985], ["C", 0.1667, 0.667, 0.0138], ["C", 0.3327, 0.9989, 0.0139], ["C", 0.1672, 0.169, 0.0142], ["C", 0.3318, 0.4994, 0.0139], ["C", 0.5, 0.8337, 0.0143], ["C", 0.4986, 0.3313, 0.0144], ["C", 0.6636, 0.6663, 0.0156], ["C", 0.8325, 0.0011, 0.0127], ["C", 0.6654, 0.1648, 0.014], ["C", 0.8326, 0.5001, 0.0145], ["C", 0.0012, 0.8376, 0.0154], ["C", 0.9978, 0.3337, 0.0139], ["Si", 0.1668, 0.6668, 0.0572], ["Si", 0.3334, 0.9997, 0.0574], ["Si", 0.1668, 0.1671, 0.0576], ["Si", 0.3328, 0.4999, 0.0575], ["Si", 0.5, 0.8337, 0.0575], ["Si", 0.4996, 0.3326, 0.0577], ["Si", 0.6657, 0.6668, 0.0584], ["Si", 0.8331, 0.0004, 0.057], ["Si", 0.6664, 0.1659, 0.0573], ["Si", 0.8334, 0.4995, 0.0578], ["Si", 0.0009, 0.8349, 0.0581], ["Si", 0.9994, 0.3333, 0.0575], ["C", 0.1667, 0.5, 0.072], ["C", 0.3333, 0.8333, 0.072], ["C", 0.1667, 1.0, 0.072], ["C", 0.3333, 0.3333, 0.072], ["C", 0.5, 0.6667, 0.072], ["C", 0.5, 0.1667, 0.072], ["C", 0.6667, 0.5, 0.072], ["C", 0.8333, 0.8333, 0.072], ["C", 0.6667, 1.0, 0.072], ["C", 0.8333, 0.3333, 0.072], ["C", 0.0, 0.6667, 0.072], ["C", 0.0, 0.1667, 0.072], ["Si", 0.1667, 0.5, 0.1154], ["Si", 0.3333, 0.8333, 0.1154], ["Si", 0.1667, 1.0, 0.1154], ["Si", 0.3333, 0.3333, 0.1154], ["Si", 0.5, 0.6667, 0.1154], ["Si", 0.5, 0.1667, 0.1154], ["Si", 0.6667, 0.5, 0.1154], ["Si", 0.8333, 0.8333, 0.1154], ["Si", 0.6667, 1.0, 0.1154], ["Si", 0.8333, 0.3333, 0.1154], ["Si", 0.0, 0.6667, 0.1154], ["Si", 0.0, 0.1667, 0.1154], ["C", 0.1667, 0.6667, 0.1298], ["C", 0.3333, 0.0, 0.1298], ["C", 0.1667, 0.1667, 0.1298], ["C", 0.3333, 0.5, 0.1298], ["C", 0.5, 0.8333, 0.1298], ["C", 0.5, 0.3333, 0.1298], ["C", 0.6667, 0.6667, 0.1298], ["C", 0.8333, 0.0, 0.1298], ["C", 0.6667, 0.1667, 0.1298], ["C", 0.8333, 0.5, 0.1298], ["C", 0.0, 0.8333, 0.1298], ["C", 0.0, 0.3333, 0.1298], ["Si", 0.1667, 0.6667, 0.173], ["Si", 0.3333, 0.0, 0.173], ["Si", 0.1667, 0.1667, 0.173], ["Si", 0.3333, 0.5, 0.173], ["Si", 0.5, 0.8333, 0.173], ["Si", 0.5, 0.3333, 0.173], ["Si", 0.6667, 0.6667, 0.173], ["Si", 0.8333, 0.0, 0.173], ["Si", 0.6667, 0.1667, 0.173], ["Si", 0.8333, 0.5, 0.173], ["Si", 0.0, 0.8333, 0.173], ["Si", 0.0, 0.3333, 0.173], ["C", 1.0, 0.5, 0.1873], ["C", 0.1667, 0.8333, 0.1873], ["C", 0.0, 0.0, 0.1873], ["C", 0.1667, 0.3333, 0.1873], ["C", 0.3333, 0.6667, 0.1873], ["C", 0.3333, 0.1667, 0.1873], ["C", 0.5, 0.5, 0.1873], ["C", 0.6667, 0.8333, 0.1873], ["C", 0.5, 1.0, 0.1873], ["C", 0.6667, 0.3333, 0.1873], ["C", 0.8333, 0.6667, 0.1873], ["C", 0.8333, 0.1667, 0.1873], ["Si", 1.0, 0.5, 0.2307], ["Si", 0.1667, 0.8333, 0.2307], ["Si", 0.0, 0.0, 0.2307], ["Si", 0.1667, 0.3333, 0.2307], ["Si", 0.3333, 0.6667, 0.2307], ["Si", 0.3333, 0.1667, 0.2307], ["Si", 0.5, 0.5, 0.2307], ["Si", 0.6667, 0.8333, 0.2307], ["Si", 0.5, 1.0, 0.2307], ["Si", 0.6667, 0.3333, 0.2307], ["Si", 0.8333, 0.6667, 0.2307], ["Si", 0.8333, 0.1667, 0.2307], ["C", 0.1667, 0.6667, 0.2452], ["C", 0.3333, 0.0, 0.2452], ["C", 0.1667, 0.1667, 0.2452], ["C", 0.3333, 0.5, 0.2452], ["C", 0.5, 0.8333, 0.2452], ["C", 0.5, 0.3333, 0.2452], ["C", 0.6667, 0.6667, 0.2452], ["C", 0.8333, 0.0, 0.2452], ["C", 0.6667, 0.1667, 0.2452], ["C", 0.8333, 0.5, 0.2452], ["C", 0.0, 0.8333, 0.2452], ["C", 0.0, 0.3333, 0.2452], ["H", 0.1667, 0.6667, 0.2697], ["H", 0.3333, 0.0, 0.2697], ["H", 0.1667, 0.1667, 0.2697], ["H", 0.3333, 0.5, 0.2697], ["H", 0.5, 0.8333, 0.2697], ["H", 0.5, 0.3333, 0.2697], ["H", 0.6667, 0.6667, 0.2697], ["H", 0.8333, 0.0, 0.2697], ["H", 0.6667, 0.1667, 0.2697], ["H", 0.8333, 0.5, 0.2697], ["H", 0.0, 0.8333, 0.2697], ["H", 0.0, 0.3333, 0.2697], ["O", 0.0128, 0.5043, 0.6657], ["Hf", 0.5634, 0.5239, 0.8246], ["Hf", 0.4038, 0.2308, 0.8738], ["O", 0.6611, 0.3189, 0.9629], ["Hf", 0.6873, 0.7841, 0.8731], ["O", 0.6619, 0.8248, 0.6647], ["O", 0.8748, 0.2862, 0.78], ["O", 0.3301, 0.1232, 0.7866], ["N", 0.1424, 0.3266, 0.7265], ["Hf", 0.0086, 0.9727, 0.8791], ["N", 0.9722, 0.5676, 0.783], ["O", 0.4829, 0.1579, 0.9082], ["O", 0.7725, 0.0896, 0.7237], ["O", 0.6593, 0.1416, 0.8409], ["Hf", 0.5021, 0.087, 0.8111], ["Hf", 0.1755, 0.1801, 0.9364], ["O", 0.5941, 0.2234, 0.7745], ["Hf", 0.7821, 0.4117, 0.7644], ["O", 0.8338, 0.1865, 0.9601], ["O", 0.4552, 0.5644, 0.7916], ["N", 0.1744, 0.3393, 0.6656], ["Hf", 0.976, 0.1966, 0.7552], ["O", 0.49, 0.9129, 0.795], ["Hf", 0.152, 0.0364, 0.8122], ["O", 0.1021, 0.5923, 0.7195], ["O", 0.8179, 0.1408, 0.6648], ["O", 0.6566, 0.8139, 0.962], ["O", 0.7499, 0.6492, 0.852], ["O", 0.7252, 0.5199, 0.7273], ["Hf", 0.9097, 0.6788, 0.8133], ["O", 0.1832, 0.0268, 0.906], ["Hf", 0.7984, 0.1445, 0.8697], ["O", 0.9919, 0.0149, 0.666], ["O", 0.2465, 0.6219, 0.7772], ["O", 0.8389, 0.37, 0.7207], ["O", 0.307, 0.3153, 0.9014], ["Hf", 0.184, 0.3487, 0.8662], ["O", 0.6586, 0.9968, 0.9038], ["O", 0.6034, 0.3698, 0.8597], ["O", 0.8444, 0.8202, 0.9051], ["O", 0.3506, 0.6737, 0.9623], ["Hf", 0.3041, 0.4709, 0.7581], ["Hf", 0.7046, 0.2017, 0.6949], ["N", 0.3239, 0.8117, 0.906], ["Hf", 0.6538, 0.1764, 0.933], ["O", 0.016, 0.0225, 0.9619], ["Hf", 0.3116, 0.9658, 0.9313], ["Hf", 0.487, 0.8157, 0.9315], ["O", 0.4483, 0.4044, 0.7409], ["O", 0.7367, 0.7872, 0.7228], ["O", 0.9559, 0.5389, 0.8431], ["O", 0.5427, 0.6802, 0.9072], ["Hf", 0.9796, 0.6622, 0.9395], ["O", 0.5186, 0.5079, 0.6678], ["Hf", 0.3912, 0.7174, 0.8131], ["Hf", 0.0357, 0.4379, 0.8093], ["N", 0.9982, 0.5025, 0.9595], ["Hf", 0.1554, 0.1792, 0.694], ["O", 0.222, 0.5294, 0.84], ["Hf", 0.9192, 0.8583, 0.7538], ["Hf", 0.8061, 0.964, 0.6939], ["O", 0.9799, 0.0361, 0.7238], ["Hf", 0.5805, 0.5798, 0.7097], ["Hf", 0.3315, 0.9846, 0.6935], ["O", 0.0214, 0.1776, 0.9033], ["O", 0.5378, 0.7037, 0.8408], ["O", 0.8348, 0.6848, 0.9665], ["O", 0.1765, 0.8384, 0.666], ["N", 0.4956, 0.9918, 0.9586], ["O", 0.011, 0.6611, 0.8945], ["O", 0.3959, 0.5953, 0.7196], ["N", 0.1506, 0.8302, 0.9605], ["O", 0.1502, 0.4777, 0.8979], ["Hf", 0.4273, 0.2118, 0.7475], ["O", 0.7997, 0.7523, 0.7888], ["O", 0.3095, 0.1507, 0.6659], ["O", 0.8413, 0.6604, 0.6666], ["O", 0.3784, 0.3839, 0.8451], ["O", 0.75, 0.5376, 0.9165], ["O", 0.2527, 0.0938, 0.7214], ["O", 0.5099, 0.499, 0.9635], ["O", 0.9965, 0.7541, 0.7279], ["Hf", 0.2007, 0.5102, 0.6922], ["N", 0.824, 0.3116, 0.901], ["O", 0.3174, 0.884, 0.732], ["O", 0.521, 0.1615, 0.7142], ["O", 0.083, 0.8496, 0.7844], ["O", 0.1394, 0.1448, 0.8503], ["O", 0.5091, 0.0187, 0.6662], ["O", 0.9809, 0.2876, 0.8456], ["O", 0.3232, 0.1561, 0.9619], ["O", 0.1371, 0.3392, 0.7875], ["O", 0.0096, 0.052, 0.7814], ["Hf", 0.6648, 0.6432, 0.938], ["O", 0.3302, 0.6674, 0.6641], ["Hf", 0.1512, 0.7304, 0.7546], ["Hf", 0.9105, 0.5737, 0.699], ["Hf", 0.803, 0.4762, 0.878], ["O", 0.7015, 0.4826, 0.8007], ["O", 0.8345, 0.978, 0.8576], ["O", 0.03, 0.8665, 0.8425], ["O", 0.2817, 0.7884, 0.8378], ["Hf", 0.1862, 0.6676, 0.8743], ["Hf", 0.0016, 0.3541, 0.9307], ["O", 0.1521, 0.3308, 0.9615], ["O", 0.7018, 0.3459, 0.6652], ["O", 0.3483, 0.0807, 0.8412]]}, "structure_after_r2scan": {"lattice_angstrom": [[9.228, 5.328, 0.0], [-9.228, 5.328, 0.0], [0.0, 0.0, 43.654]], "sites_fractional": [["Si", 0.0014, 0.4988, 0.6274], ["Si", 0.1669, 0.8314, 0.6281], ["Si", 0.998, 0.0003, 0.6272], ["Si", 0.169, 0.3339, 0.6272], ["Si", 0.3333, 0.6662, 0.6272], ["Si", 0.3297, 0.1637, 0.628], ["Si", 0.5023, 0.4999, 0.6299], ["Si", 0.6631, 0.8282, 0.627], ["Si", 0.5015, 0.0014, 0.6277], ["Si", 0.6729, 0.3358, 0.6282], ["Si", 0.8343, 0.6651, 0.6288], ["Si", 0.8316, 0.1616, 0.6269], ["C", 0.1663, 0.6658, 0.613], ["C", 0.3336, 0.9992, 0.6137], ["C", 0.1657, 0.1652, 0.613], ["C", 0.3372, 0.5007, 0.6134], ["C", 0.4997, 0.834, 0.6135], ["C", 0.5008, 0.3318, 0.6155], ["C", 0.6673, 0.6639, 0.614], ["C", 0.8311, 0.9962, 0.6128], ["C", 0.6676, 0.1669, 0.6133], ["C", 0.8359, 0.5012, 0.6132], ["C", 0.0001, 0.8335, 0.6145], ["C", 0.9988, 0.3307, 0.6136], ["Si", 0.1664, 0.6665, 0.5701], ["Si", 0.3334, 0.9998, 0.5703], ["Si", 0.1664, 0.1662, 0.57], ["Si", 0.3346, 0.5002, 0.5704], ["Si", 0.4997, 0.8335, 0.5702], ["Si", 0.5001, 0.3332, 0.571], ["Si", 0.6666, 0.6657, 0.5705], ["Si", 0.833, 0.9992, 0.5698], ["Si", 0.6667, 0.1668, 0.5701], ["Si", 0.8339, 0.5004, 0.5702], ["Si", 0.9999, 0.8332, 0.5705], ["Si", 0.9995, 0.3329, 0.5702], ["C", 0.1667, 0.5, 0.5558], ["C", 0.3333, 0.8333, 0.5558], ["C", 0.1667, 1.0, 0.5558], ["C", 0.3333, 0.3333, 0.5558], ["C", 0.5, 0.6667, 0.5558], ["C", 0.5, 0.1667, 0.5558], ["C", 0.6667, 0.5, 0.5558], ["C", 0.8333, 0.8333, 0.5558], ["C", 0.6667, 1.0, 0.5558], ["C", 0.8333, 0.3333, 0.5558], ["C", 0.0, 0.6667, 0.5558], ["C", 0.0, 0.1667, 0.5558], ["Si", 0.1667, 0.5, 0.5124], ["Si", 0.3333, 0.8333, 0.5124], ["Si", 0.1667, 1.0, 0.5124], ["Si", 0.3333, 0.3333, 0.5124], ["Si", 0.5, 0.6667, 0.5124], ["Si", 0.5, 0.1667, 0.5124], ["Si", 0.6667, 0.5, 0.5124], ["Si", 0.8333, 0.8333, 0.5124], ["Si", 0.6667, 1.0, 0.5124], ["Si", 0.8333, 0.3333, 0.5124], ["Si", 0.0, 0.6667, 0.5124], ["Si", 0.0, 0.1667, 0.5124], ["C", 0.1667, 0.6667, 0.498], ["C", 0.3333, 0.0, 0.498], ["C", 0.1667, 0.1667, 0.498], ["C", 0.3333, 0.5, 0.498], ["C", 0.5, 0.8333, 0.498], ["C", 0.5, 0.3333, 0.498], ["C", 0.6667, 0.6667, 0.498], ["C", 0.8333, 0.0, 0.498], ["C", 0.6667, 0.1667, 0.498], ["C", 0.8333, 0.5, 0.498], ["C", 0.0, 0.8333, 0.498], ["C", 0.0, 0.3333, 0.498], ["Si", 0.1667, 0.6667, 0.4547], ["Si", 0.3333, 0.0, 0.4547], ["Si", 0.1667, 0.1667, 0.4547], ["Si", 0.3333, 0.5, 0.4547], ["Si", 0.5, 0.8333, 0.4547], ["Si", 0.5, 0.3333, 0.4547], ["Si", 0.6667, 0.6667, 0.4547], ["Si", 0.8333, 0.0, 0.4547], ["Si", 0.6667, 0.1667, 0.4547], ["Si", 0.8333, 0.5, 0.4547], ["Si", 0.0, 0.8333, 0.4547], ["Si", 0.0, 0.3333, 0.4547], ["C", 1.0, 0.5, 0.4404], ["C", 0.1667, 0.8333, 0.4404], ["C", 0.0, 0.0, 0.4404], ["C", 0.1667, 0.3333, 0.4404], ["C", 0.3333, 0.6667, 0.4404], ["C", 0.3333, 0.1667, 0.4404], ["C", 0.5, 0.5, 0.4404], ["C", 0.6667, 0.8333, 0.4404], ["C", 0.5, 1.0, 0.4404], ["C", 0.6667, 0.3333, 0.4404], ["C", 0.8333, 0.6667, 0.4404], ["C", 0.8333, 0.1667, 0.4404], ["Si", 1.0, 0.5, 0.397], ["Si", 0.1667, 0.8333, 0.397], ["Si", 0.0, 0.0, 0.397], ["Si", 0.1667, 0.3333, 0.397], ["Si", 0.3333, 0.6667, 0.397], ["Si", 0.3333, 0.1667, 0.397], ["Si", 0.5, 0.5, 0.397], ["Si", 0.6667, 0.8333, 0.397], ["Si", 0.5, 1.0, 0.397], ["Si", 0.6667, 0.3333, 0.397], ["Si", 0.8333, 0.6667, 0.397], ["Si", 0.8333, 0.1667, 0.397], ["C", 0.1667, 0.6667, 0.3826], ["C", 0.3333, 0.0, 0.3826], ["C", 0.1667, 0.1667, 0.3826], ["C", 0.3333, 0.5, 0.3826], ["C", 0.5, 0.8333, 0.3826], ["C", 0.5, 0.3333, 0.3826], ["C", 0.6667, 0.6667, 0.3826], ["C", 0.8333, 0.0, 0.3826], ["C", 0.6667, 0.1667, 0.3826], ["C", 0.8333, 0.5, 0.3826], ["C", 0.0, 0.8333, 0.3826], ["C", 0.0, 0.3333, 0.3826], ["H", 0.1667, 0.6667, 0.3581], ["H", 0.3333, 0.0, 0.3581], ["H", 0.1667, 0.1667, 0.3581], ["H", 0.3333, 0.5, 0.3581], ["H", 0.5, 0.8333, 0.3581], ["H", 0.5, 0.3333, 0.3581], ["H", 0.6667, 0.6667, 0.3581], ["H", 0.8333, 0.0, 0.3581], ["H", 0.6667, 0.1667, 0.3581], ["H", 0.8333, 0.5, 0.3581], ["H", 0.0, 0.8333, 0.3581], ["H", 0.0, 0.3333, 0.3581], ["Si", 0.0001, 0.5023, 0.9991], ["Si", 0.1636, 0.8333, 0.9995], ["Si", 0.0009, 0.0031, 0.9988], ["Si", 0.1644, 0.3354, 0.0004], ["Si", 0.3349, 0.6679, 0.9991], ["Si", 0.3325, 0.1654, 0.0002], ["Si", 0.4987, 0.4977, 0.0008], ["Si", 0.6649, 0.832, 0.9999], ["Si", 0.4981, 0.9982, 0.9987], ["Si", 0.6648, 0.3323, 0.0], ["Si", 0.8331, 0.6706, 0.004], ["Si", 0.8321, 0.1695, 0.9983], ["C", 0.1671, 0.6673, 0.0138], ["C", 0.3326, 0.9994, 0.0139], ["C", 0.1671, 0.1693, 0.0141], ["C", 0.3321, 0.4998, 0.0138], ["C", 0.5003, 0.8342, 0.0142], ["C", 0.4985, 0.3317, 0.0144], ["C", 0.6639, 0.6665, 0.0155], ["C", 0.8325, 0.0016, 0.0126], ["C", 0.6655, 0.1654, 0.0138], ["C", 0.8326, 0.5006, 0.0144], ["C", 0.0006, 0.8376, 0.0153], ["C", 0.9981, 0.3342, 0.0138], ["Si", 0.1668, 0.6667, 0.0572], ["Si", 0.3334, 0.9996, 0.0573], ["Si", 0.1668, 0.1671, 0.0575], ["Si", 0.3328, 0.4998, 0.0574], ["Si", 0.5001, 0.8338, 0.0574], ["Si", 0.4995, 0.3326, 0.0577], ["Si", 0.6657, 0.6667, 0.0583], ["Si", 0.833, 0.0004, 0.0569], ["Si", 0.6663, 0.1657, 0.0572], ["Si", 0.8334, 0.4995, 0.0577], ["Si", 0.0008, 0.8349, 0.058], ["Si", 0.9995, 0.3334, 0.0574], ["C", 0.1667, 0.5, 0.072], ["C", 0.3333, 0.8333, 0.072], ["C", 0.1667, 1.0, 0.072], ["C", 0.3333, 0.3333, 0.072], ["C", 0.5, 0.6667, 0.072], ["C", 0.5, 0.1667, 0.072], ["C", 0.6667, 0.5, 0.072], ["C", 0.8333, 0.8333, 0.072], ["C", 0.6667, 1.0, 0.072], ["C", 0.8333, 0.3333, 0.072], ["C", 0.0, 0.6667, 0.072], ["C", 0.0, 0.1667, 0.072], ["Si", 0.1667, 0.5, 0.1154], ["Si", 0.3333, 0.8333, 0.1154], ["Si", 0.1667, 1.0, 0.1154], ["Si", 0.3333, 0.3333, 0.1154], ["Si", 0.5, 0.6667, 0.1154], ["Si", 0.5, 0.1667, 0.1154], ["Si", 0.6667, 0.5, 0.1154], ["Si", 0.8333, 0.8333, 0.1154], ["Si", 0.6667, 1.0, 0.1154], ["Si", 0.8333, 0.3333, 0.1154], ["Si", 0.0, 0.6667, 0.1154], ["Si", 0.0, 0.1667, 0.1154], ["C", 0.1667, 0.6667, 0.1298], ["C", 0.3333, 0.0, 0.1298], ["C", 0.1667, 0.1667, 0.1298], ["C", 0.3333, 0.5, 0.1298], ["C", 0.5, 0.8333, 0.1298], ["C", 0.5, 0.3333, 0.1298], ["C", 0.6667, 0.6667, 0.1298], ["C", 0.8333, 0.0, 0.1298], ["C", 0.6667, 0.1667, 0.1298], ["C", 0.8333, 0.5, 0.1298], ["C", 0.0, 0.8333, 0.1298], ["C", 0.0, 0.3333, 0.1298], ["Si", 0.1667, 0.6667, 0.173], ["Si", 0.3333, 0.0, 0.173], ["Si", 0.1667, 0.1667, 0.173], ["Si", 0.3333, 0.5, 0.173], ["Si", 0.5, 0.8333, 0.173], ["Si", 0.5, 0.3333, 0.173], ["Si", 0.6667, 0.6667, 0.173], ["Si", 0.8333, 0.0, 0.173], ["Si", 0.6667, 0.1667, 0.173], ["Si", 0.8333, 0.5, 0.173], ["Si", 0.0, 0.8333, 0.173], ["Si", 0.0, 0.3333, 0.173], ["C", 1.0, 0.5, 0.1873], ["C", 0.1667, 0.8333, 0.1873], ["C", 0.0, 0.0, 0.1873], ["C", 0.1667, 0.3333, 0.1873], ["C", 0.3333, 0.6667, 0.1873], ["C", 0.3333, 0.1667, 0.1873], ["C", 0.5, 0.5, 0.1873], ["C", 0.6667, 0.8333, 0.1873], ["C", 0.5, 1.0, 0.1873], ["C", 0.6667, 0.3333, 0.1873], ["C", 0.8333, 0.6667, 0.1873], ["C", 0.8333, 0.1667, 0.1873], ["Si", 1.0, 0.5, 0.2307], ["Si", 0.1667, 0.8333, 0.2307], ["Si", 0.0, 0.0, 0.2307], ["Si", 0.1667, 0.3333, 0.2307], ["Si", 0.3333, 0.6667, 0.2307], ["Si", 0.3333, 0.1667, 0.2307], ["Si", 0.5, 0.5, 0.2307], ["Si", 0.6667, 0.8333, 0.2307], ["Si", 0.5, 1.0, 0.2307], ["Si", 0.6667, 0.3333, 0.2307], ["Si", 0.8333, 0.6667, 0.2307], ["Si", 0.8333, 0.1667, 0.2307], ["C", 0.1667, 0.6667, 0.2452], ["C", 0.3333, 0.0, 0.2452], ["C", 0.1667, 0.1667, 0.2452], ["C", 0.3333, 0.5, 0.2452], ["C", 0.5, 0.8333, 0.2452], ["C", 0.5, 0.3333, 0.2452], ["C", 0.6667, 0.6667, 0.2452], ["C", 0.8333, 0.0, 0.2452], ["C", 0.6667, 0.1667, 0.2452], ["C", 0.8333, 0.5, 0.2452], ["C", 0.0, 0.8333, 0.2452], ["C", 0.0, 0.3333, 0.2452], ["H", 0.1667, 0.6667, 0.2697], ["H", 0.3333, 0.0, 0.2697], ["H", 0.1667, 0.1667, 0.2697], ["H", 0.3333, 0.5, 0.2697], ["H", 0.5, 0.8333, 0.2697], ["H", 0.5, 0.3333, 0.2697], ["H", 0.6667, 0.6667, 0.2697], ["H", 0.8333, 0.0, 0.2697], ["H", 0.6667, 0.1667, 0.2697], ["H", 0.8333, 0.5, 0.2697], ["H", 0.0, 0.8333, 0.2697], ["H", 0.0, 0.3333, 0.2697], ["O", 0.0098, 0.5009, 0.6655], ["Hf", 0.5608, 0.5223, 0.824], ["Hf", 0.4028, 0.23, 0.8737], ["O", 0.6603, 0.3203, 0.9629], ["Hf", 0.6868, 0.7808, 0.8724], ["O", 0.6591, 0.8221, 0.6644], ["O", 0.8698, 0.2814, 0.7802], ["O", 0.3182, 0.1, 0.7854], ["N", 0.1343, 0.3195, 0.7264], ["Hf", 0.0072, 0.9751, 0.8793], ["N", 0.9643, 0.5608, 0.7826], ["O", 0.481, 0.1573, 0.9084], ["O", 0.7665, 0.0834, 0.7235], ["O", 0.6499, 0.131, 0.8407], ["Hf", 0.4912, 0.0733, 0.811], ["Hf", 0.1759, 0.1811, 0.9366], ["O", 0.5859, 0.216, 0.7757], ["Hf", 0.7743, 0.4028, 0.7646], ["O", 0.834, 0.188, 0.96], ["O", 0.4498, 0.5597, 0.7912], ["N", 0.1715, 0.3354, 0.6658], ["Hf", 0.9698, 0.1897, 0.7555], ["O", 0.4876, 0.9054, 0.7931], ["Hf", 0.1445, 0.0302, 0.8122], ["O", 0.0943, 0.5857, 0.7194], ["O", 0.8143, 0.137, 0.6649], ["O", 0.657, 0.8138, 0.9619], ["O", 0.7469, 0.6455, 0.8519], ["O", 0.7153, 0.5102, 0.7271], ["Hf", 0.9043, 0.6737, 0.8132], ["O", 0.1824, 0.0268, 0.9059], ["Hf", 0.793, 0.1424, 0.8694], ["O", 0.9878, 0.0114, 0.6658], ["O", 0.2365, 0.614, 0.7776], ["O", 0.8331, 0.3633, 0.7207], ["O", 0.305, 0.3146, 0.9009], ["Hf", 0.1819, 0.3479, 0.8656], ["O", 0.6564, 0.0001, 0.9044], ["O", 0.6023, 0.3682, 0.8601], ["O", 0.8441, 0.8187, 0.9046], ["O", 0.3515, 0.6743, 0.9622], ["Hf", 0.2966, 0.4646, 0.7581], ["Hf", 0.699, 0.1956, 0.6949], ["N", 0.3244, 0.8129, 0.906], ["Hf", 0.6527, 0.1779, 0.9331], ["O", 0.0159, 0.0229, 0.9617], ["Hf", 0.3102, 0.9655, 0.9314], ["Hf", 0.4885, 0.8164, 0.9315], ["O", 0.4384, 0.3941, 0.7417], ["O", 0.7293, 0.7796, 0.7228], ["O", 0.9537, 0.5375, 0.8428], ["O", 0.5449, 0.6822, 0.907], ["Hf", 0.9802, 0.6641, 0.9391], ["O", 0.5149, 0.5042, 0.6679], ["Hf", 0.3897, 0.7134, 0.8122], ["Hf", 0.0321, 0.4351, 0.8088], ["N", 0.9975, 0.5041, 0.9592], ["Hf", 0.1499, 0.1735, 0.6939], ["O", 0.22, 0.5293, 0.8396], ["Hf", 0.9094, 0.8503, 0.7539], ["Hf", 0.8011, 0.9583, 0.6939], ["O", 0.9743, 0.03, 0.7238], ["Hf", 0.5728, 0.5725, 0.7101], ["Hf", 0.3276, 0.9807, 0.6931], ["O", 0.0209, 0.1774, 0.9035], ["O", 0.5364, 0.7021, 0.8403], ["O", 0.8353, 0.6843, 0.9662], ["O", 0.174, 0.8352, 0.6657], ["N", 0.4944, 0.9919, 0.9583], ["O", 0.0125, 0.6618, 0.8942], ["O", 0.3885, 0.5879, 0.7197], ["N", 0.1496, 0.8301, 0.9605], ["O", 0.1495, 0.4783, 0.8976], ["Hf", 0.4197, 0.202, 0.7478], ["O", 0.7894, 0.7436, 0.7889], ["O", 0.3061, 0.1468, 0.6658], ["O", 0.8393, 0.6575, 0.6664], ["O", 0.3759, 0.3813, 0.8445], ["O", 0.7509, 0.5384, 0.9163], ["O", 0.2471, 0.088, 0.7211], ["O", 0.5095, 0.4985, 0.9634], ["O", 0.9861, 0.7452, 0.7281], ["Hf", 0.1946, 0.5056, 0.6918], ["N", 0.8233, 0.3117, 0.9009], ["O", 0.3091, 0.8773, 0.7315], ["O", 0.5164, 0.1551, 0.7148], ["O", 0.0724, 0.8405, 0.7845], ["O", 0.1329, 0.1435, 0.8495], ["O", 0.5061, 0.0173, 0.666], ["O", 0.9768, 0.2863, 0.8456], ["O", 0.323, 0.1566, 0.962], ["O", 0.1313, 0.3313, 0.7874], ["O", 0.0012, 0.0437, 0.7816], ["Hf", 0.6642, 0.6424, 0.938], ["O", 0.3263, 0.6626, 0.6642], ["Hf", 0.1429, 0.724, 0.7541], ["Hf", 0.9026, 0.5655, 0.6986], ["Hf", 0.8021, 0.4764, 0.8779], ["O", 0.6964, 0.4768, 0.8008], ["O", 0.8303, 0.9767, 0.8579], ["O", 0.0244, 0.8643, 0.8427], ["O", 0.2888, 0.7933, 0.8377], ["Hf", 0.1878, 0.6692, 0.8741], ["Hf", 0.0017, 0.3556, 0.9306], ["O", 0.1524, 0.3316, 0.9614], ["O", 0.7018, 0.3443, 0.6655], ["O", 0.3431, 0.0813, 0.841]]}, "definitions": "The barrier for holes is the channel's valence edge less the insulator's, and that for electrons is the insulator's conduction edge less the channel's. By our own rule, the glass's valence edge passes over one filled level for every 20 anions, which in oxides usually puts it 0.2 to 0.7 eV under the highest, and with nitrogen can put it further. Its conduction edge passes over up to as many empty levels that are spread over fewer than ten atoms.", "run_times": ["r²SCAN and HSE06 on the channel's crystal (8 atoms): 8 s on 16 vCPUs (Intel Xeon).", "melt, quench and vibrations of the glass with PET-MAD, 6 runs (99 atoms): 1,754 to 2,446 s each on 4 vCPUs (AMD EPYC).", "r²SCAN relaxation of the glass in the DFT code, 6 runs (99 atoms): 129 to 827 s each on 16 vCPUs (AMD EPYC, Intel Xeon).", "levels of the glass in the DFT code, once with HSE06 and twice with dielectric-dependent PBE0, 6 runs (99 atoms): 423 to 873 s each on 16 vCPUs (AMD EPYC, Intel Xeon).", "melt and quench of the insulator on the channel with PET-MAD, 10 runs (275 atoms): 788 to 2,543 s each on 16 vCPUs (AMD EPYC, Intel Xeon).", "r²SCAN relaxation of the stack in the DFT code, 10 runs (371 atoms): 254 to 537 s each on 16 vCPUs (AMD EPYC, Intel Xeon)."]}